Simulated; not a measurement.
{"material": "amorphous SiO₂/largely crystalline HfO₂ with an oxide layer of 50% B and 50% Mg", "family": "dipole layers between amorphous silica and largely crystalline hafnia", "design": {"dopant": "Mg", "codopant": "B", "share": 50}, "added_cations_1e14_per_cm2": {"B": 3.63, "Mg": 3.63}, "method": "Learned potentials made this structure. NEP89 quenched the two films, and PET-MAD relaxed them, and then, with every mass set to 25 u, melted the middle of the stack at 5000 K, held it at 3200 K for 4.5 ps, cooled it to 1400 K in 9 ps and then to 100 K, and relaxed it. r²SCAN at 500 eV (PAW, Γ point, dipole correction) then relaxed it for up to 12 steps, towards 0.12 eV/Å. Atoms tagged 0 stayed where the potentials put them, and those tagged 2 moved as one body. The undoped stacks' and crystalline oxides' values were calculated beforehand in the DFT code, with the same PAW files. A threshold shift is the vacuum step of a blank, which is the same stack with a layer of HfO₂, less this stack's.", "check_against_measurements": "This method missed its check: for six elements, differences between mean shifts were 0.32 V off, where 0.25 was allowed and predicting no change gives 0.44. That supports a large change's direction, and not its size. The other quantities are unchecked.", "limits": "There is no silicon channel, gate metal or fixed charge, and the layer was put at the interface by hand. The potentials have no explicit long-range electrostatics. PET-MAD's energies favour large dipoles more than r²SCAN's do, so it probably exaggerates differences between layers. The slab's free faces can set its gap. The melt's height is fixed by an assumed volume for each oxide, which the added thickness mostly repeats.", "note": "This is one small glass. Its step scatters from glass to glass by 0.6 to 1.2 V, depending on the layer, so only the mean of many is a prediction. A state's shares are as the DFT code divides it among the atoms, and another division would give other shares.", "zero_of_the_shifts": "The blank only adds HfO₂ to HfO₂, which should shift nothing, yet its vacuum step lies 0.26 ± 0.05 V from that of the stack with no layer, for an unknown cause. So the zero of these shifts is unsure by about that much, and those from the blank were mostly more negative than the measured ones. This layer's mean shift is negative from the blank and positive from the stack with no layer, so the calculation doesn't show which way it moves a threshold.", "threshold_shift_of_all_cells_V": {"mean": -0.23, "standard_error": 0.079, "cells": 127, "mean_from_the_stack_with_no_layer": 0.039}, "r2SCAN": {"vacuum_step_hafnia_less_silica_eV": 0.78, "slab_gap_eV": 3.437, "highest_filled_state_shares": {"O": 0.96, "Si": 0.0, "Hf": 0.04, "B": 0.0, "Mg": 0.0}, "lowest_empty_state_shares": {"O": 0.69, "Si": 0.25, "Hf": 0.0, "B": 0.01, "Mg": 0.05}, "threshold_shift_V": -2.368, "largest_force_left_eV_per_angstrom": 0.113, "dopants": {"B": {"effective_coordination_number": 2.9, "oxygen_bond_angstrom": 1.369, "share_of_its_oxygens_on_Si": 0.45, "share_of_its_oxygens_on_Hf": 0.45}, "Mg": {"effective_coordination_number": 4.34, "oxygen_bond_angstrom": 2.03, "share_of_its_oxygens_on_Si": 0.44, "share_of_its_oxygens_on_Hf": 0.62}}, "Si_O_Si_bridges": 41, "oxygens_on_one_Si": 14, "O_O_bonds": 0}, "structure_from_the_learned_potentials": {"cell_angstrom": [10.5, 10.5, 28.0], "elements": "O Si O O Si O O O O O O O Si Si O O Si Si O O Si O O O O O O Si Si O Si Si O Si Si Si O Si O O O Si Si O O O O O Si Si O O Si Si O O O O O O Si O O O O Si O O O O Si O O O O Hf O O Hf O O O O O O O Hf O O O O O O Hf O O O O Hf O O O Hf Hf O O Hf Hf O O O O O O O O Hf O Hf O Hf Hf O Hf O Hf O Hf O Hf Hf O Hf O O Hf O Hf Hf O O Hf O Hf B O O O O B Mg O O Mg B Mg O B O Mg O O", "tags": "111010100010011100000100100111111011000101011111000100100001010010110010122222112211112221212122112212111122211111121222122221212111212122211211111111111111111111", "positions_angstrom": [[4.374, 5.878, 9.942], [8.052, 7.398, 15.05], [8.741, 1.885, 12.342], [10.174, 3.996, 5.102], [4.652, 9.757, 15.434], [6.128, 1.006, 5.58], [5.27, 1.248, 9.791], [4.032, 7.667, 8.203], [0.287, 7.834, 7.418], [8.171, 8.088, 7.767], [4.984, 8.726, 14.026], [9.475, 1.37, 5.493], [5.433, 10.312, 6.474], [3.497, 4.59, 9.442], [9.896, 8.702, 9.742], [6.807, 0.041, 12.079], [9.619, 8.668, 8.167], [2.504, 10.096, 6.735], [2.319, 4.42, 5.48], [2.261, 8.677, 5.933], [0.765, 8.012, 5.873], [6.729, 7.075, 9.789], [1.303, 0.606, 6.362], [10.314, 9.224, 5.262], [0.18, 8.043, 12.044], [5.412, 8.695, 6.156], [7.575, 3.194, 5.404], [0.232, 7.894, 13.661], [5.36, 7.128, 13.722], [4.056, 3.414, 10.412], [5.262, 7.11, 10.485], [7.461, 1.422, 11.479], [10.058, 4.101, 9.718], [4.936, 7.294, 6.899], [4.88, 2.204, 11.023], [0.839, 3.861, 10.671], [6.409, 2.52, 7.706], [6.594, 1.3, 8.767], [6.242, 6.45, 7.346], [1.983, 4.745, 9.929], [8.523, 5.543, 8.326], [0.641, 8.869, 10.766], [10.264, 0.127, 6.146], [7.808, 1.304, 9.85], [0.623, 4.428, 12.148], [0.321, 9.337, 14.295], [1.295, 4.459, 15.292], [5.356, 7.146, 12.085], [9.132, 2.937, 5.81], [0.816, 5.0, 5.734], [6.099, 10.469, 7.957], [1.973, 8.141, 10.132], [6.217, 2.586, 6.081], [9.75, 4.507, 8.199], [9.368, 6.95, 14.059], [9.269, 3.171, 7.414], [0.504, 5.069, 7.332], [4.152, 6.164, 6.022], [0.719, 6.55, 5.17], [4.471, 8.661, 10.356], [3.755, 4.588, 6.253], [1.251, 6.708, 14.05], [2.544, 9.824, 8.328], [3.454, 4.271, 7.817], [0.987, 10.423, 11.055], [7.463, 6.754, 8.339], [4.045, 1.248, 12.105], [6.313, 2.606, 11.684], [3.888, 0.28, 6.333], [4.923, 3.544, 5.754], [3.206, 8.631, 9.217], [9.679, 10.195, 7.609], [9.888, 9.981, 16.903], [2.819, 2.425, 20.878], [0.094, 2.416, 21.073], [4.224, 7.666, 21.368], [2.852, 0.668, 22.829], [8.103, 0.668, 22.83], [0.028, 4.957, 13.915], [1.146, 2.253, 10.662], [0.087, 5.913, 21.077], [8.097, 4.167, 22.844], [10.004, 0.704, 19.331], [4.49, 4.135, 19.225], [1.773, 1.382, 12.783], [3.169, 10.237, 15.142], [9.47, 4.163, 21.369], [2.847, 4.165, 22.839], [0.413, 0.661, 22.888], [5.196, 6.212, 16.529], [2.811, 5.91, 20.881], [6.802, 7.372, 18.673], [8.061, 5.911, 20.883], [8.482, 6.099, 18.3], [8.07, 2.427, 20.883], [0.094, 9.411, 21.07], [6.581, 2.123, 17.014], [1.363, 7.749, 19.214], [1.561, 2.416, 22.461], [8.1, 7.664, 22.834], [4.423, 7.744, 19.254], [5.659, 7.671, 22.898], [2.869, 8.295, 18.02], [2.448, 3.065, 16.282], [9.834, 4.342, 19.288], [6.957, 4.782, 18.405], [4.223, 4.167, 21.368], [6.812, 2.419, 22.465], [5.34, 9.416, 21.077], [1.197, 1.601, 16.183], [9.343, 7.722, 19.264], [6.845, 6.762, 14.152], [0.058, 6.027, 17.466], [1.655, 3.651, 18.112], [4.341, 6.053, 14.332], [0.409, 7.664, 22.893], [5.32, 5.888, 18.488], [5.663, 0.667, 22.891], [9.475, 7.662, 21.366], [5.656, 4.167, 22.897], [6.012, 9.256, 18.824], [4.229, 0.669, 21.365], [2.848, 7.664, 22.836], [6.807, 5.916, 22.469], [5.344, 2.42, 21.076], [5.335, 2.381, 18.543], [5.337, 5.919, 21.082], [10.473, 9.342, 18.734], [2.818, 9.414, 20.88], [1.242, 5.68, 18.954], [8.237, 0.9, 16.692], [4.808, 9.16, 16.968], [1.56, 9.411, 22.461], [1.963, 8.172, 16.268], [8.07, 9.414, 20.881], [0.048, 2.568, 18.66], [0.406, 4.163, 22.895], [9.48, 0.663, 21.363], [6.81, 9.416, 22.463], [4.951, 0.556, 19.278], [1.784, 10.017, 18.014], [1.556, 5.911, 22.465], [7.469, 10.238, 18.091], [1.272, 10.104, 15.914], [1.284, 1.186, 11.506], [3.952, 2.066, 17.194], [9.261, 2.424, 17.273], [7.899, 8.971, 15.104], [8.229, 6.598, 16.402], [4.631, 5.44, 15.58], [7.271, 10.307, 13.978], [8.325, 1.336, 14.608], [9.164, 3.511, 14.05], [1.583, 6.315, 16.066], [3.059, 1.683, 13.166], [4.961, 9.804, 12.085], [4.307, 4.146, 15.769], [8.762, 2.277, 13.713], [3.454, 2.288, 14.258], [5.152, 2.258, 15.553], [5.726, 0.41, 15.046], [2.807, 6.15, 17.769]]}, "structure_after_r2SCAN": {"cell_angstrom": [10.5, 10.5, 28.0], "elements": "O Si O O Si O O O O O O O Si Si O O Si Si O O Si O O O O O O Si Si O Si Si O Si Si Si O Si O O O Si Si O O O O O Si Si O O Si Si O O O O O O Si O O O O Si O O O O Si O O O O Hf O O Hf O O O O O O O Hf O O O O O O Hf O O O O Hf O O O Hf Hf O O Hf Hf O O O O O O O O Hf O Hf O Hf Hf O Hf O Hf O Hf O Hf Hf O Hf O O Hf O Hf Hf O O Hf O Hf B O O O O B Mg O O Mg B Mg O B O Mg O O", "tags": "111010100010011100000100100111111011000101011111000100100001010010110010122222112211112221212122112212111122211111121222122221212111212122211211111111111111111111", "positions_angstrom": [[4.359, 5.868, 9.847], [8.204, 7.036, 14.85], [8.856, 1.788, 12.237], [10.174, 3.996, 5.102], [4.884, 9.632, 15.203], [6.128, 1.006, 5.58], [5.272, 1.264, 9.746], [4.032, 7.667, 8.203], [0.287, 7.834, 7.418], [8.171, 8.088, 7.767], [5.245, 8.51, 13.918], [9.475, 1.37, 5.493], [5.433, 10.312, 6.474], [3.516, 4.545, 9.45], [9.9, 8.723, 9.731], [6.929, -0.083, 11.988], [9.619, 8.668, 8.167], [2.504, 10.096, 6.735], [2.319, 4.42, 5.48], [2.261, 8.677, 5.933], [0.765, 8.012, 5.873], [6.726, 7.077, 9.766], [1.303, 0.606, 6.362], [10.314, 9.224, 5.262], [0.206, 7.851, 11.918], [5.412, 8.695, 6.156], [7.575, 3.194, 5.404], [0.381, 7.662, 13.518], [5.516, 6.906, 13.614], [4.157, 3.429, 10.442], [5.248, 7.073, 10.438], [7.538, 1.326, 11.44], [10.072, 4.055, 9.701], [4.936, 7.294, 6.899], [4.94, 2.174, 11.02], [0.842, 3.756, 10.661], [6.409, 2.52, 7.706], [6.594, 1.3, 8.767], [6.242, 6.45, 7.346], [2.001, 4.623, 9.926], [8.523, 5.543, 8.326], [0.666, 8.8, 10.741], [10.264, 0.127, 6.146], [7.834, 1.282, 9.798], [0.633, 4.293, 12.136], [0.545, 9.111, 14.121], [1.685, 4.276, 15.11], [5.355, 6.932, 12.005], [9.132, 2.937, 5.81], [0.816, 5.0, 5.734], [6.099, 10.469, 7.957], [1.979, 8.091, 10.064], [6.217, 2.586, 6.081], [9.75, 4.507, 8.199], [9.556, 6.676, 13.898], [9.269, 3.171, 7.414], [0.504, 5.069, 7.332], [4.152, 6.164, 6.022], [0.719, 6.55, 5.17], [4.478, 8.633, 10.374], [3.755, 4.588, 6.253], [1.445, 6.514, 13.868], [2.544, 9.824, 8.328], [3.454, 4.271, 7.817], [1.051, 10.322, 11.12], [7.463, 6.754, 8.339], [4.098, 1.164, 12.027], [6.384, 2.497, 11.691], [3.888, 0.28, 6.333], [4.923, 3.544, 5.754], [3.226, 8.633, 9.222], [9.679, 10.195, 7.609], [10.223, 9.778, 16.623], [3.164, 2.237, 20.58], [0.439, 2.229, 20.774], [4.569, 7.478, 21.07], [3.197, 0.48, 22.531], [8.448, 0.481, 22.531], [0.204, 4.749, 13.971], [1.149, 2.144, 10.641], [0.432, 5.725, 20.779], [8.442, 3.98, 22.545], [10.295, 0.522, 19.01], [4.789, 3.942, 18.948], [1.867, 1.342, 12.77], [3.438, 10.122, 14.713], [9.816, 3.976, 21.07], [3.193, 3.977, 22.54], [0.758, 0.474, 22.589], [5.585, 6.121, 16.304], [3.156, 5.723, 20.582], [7.157, 7.155, 18.397], [8.406, 5.723, 20.584], [8.776, 5.838, 18.061], [8.415, 2.239, 20.584], [0.439, 9.224, 20.771], [6.956, 1.926, 16.75], [1.7, 7.588, 18.933], [1.906, 2.228, 22.162], [8.445, 7.476, 22.535], [4.79, 7.585, 18.973], [6.004, 7.483, 22.6], [3.229, 8.155, 17.778], [2.813, 2.887, 16.127], [10.171, 4.181, 18.988], [7.239, 4.531, 18.201], [4.569, 3.98, 21.069], [7.157, 2.231, 22.167], [5.685, 9.228, 20.778], [1.547, 1.426, 16.075], [9.698, 7.48, 18.958], [7.014, 6.436, 13.892], [0.431, 5.884, 17.11], [2.022, 3.521, 17.925], [4.471, 5.868, 14.259], [0.754, 7.477, 22.594], [5.623, 5.698, 18.261], [6.008, 0.48, 22.592], [9.82, 7.474, 21.067], [6.002, 3.98, 22.598], [6.402, 9.076, 18.599], [4.574, 0.482, 21.066], [3.193, 7.476, 22.537], [7.152, 5.729, 22.17], [5.69, 2.232, 20.777], [5.724, 2.228, 18.305], [5.682, 5.731, 20.783], [10.786, 9.135, 18.461], [3.163, 9.227, 20.581], [1.543, 5.541, 18.65], [8.653, 0.783, 16.55], [5.056, 9.082, 16.731], [1.905, 9.224, 22.162], [2.415, 8.052, 15.972], [8.415, 9.227, 20.582], [0.441, 2.386, 18.423], [0.751, 3.975, 22.596], [9.826, 0.476, 21.064], [7.155, 9.228, 22.164], [5.37, 0.384, 19.01], [2.09, 9.838, 17.74], [1.901, 5.724, 22.166], [7.845, 10.028, 17.836], [1.591, 9.928, 15.668], [1.339, 1.107, 11.513], [4.327, 1.848, 16.975], [9.645, 2.352, 17.04], [8.047, 8.601, 14.936], [8.455, 6.131, 16.124], [4.954, 5.284, 15.463], [7.55, 10.024, 13.851], [8.684, 1.001, 14.457], [9.39, 3.25, 14.056], [2.062, 6.177, 15.769], [3.176, 1.598, 13.11], [5.033, 9.785, 12.223], [4.737, 3.983, 15.709], [9.0, 2.047, 13.628], [3.663, 2.232, 14.149], [5.502, 2.106, 15.344], [5.945, 0.264, 14.72], [3.184, 6.002, 17.515]]}, "run_times": ["melt and quench of 2 cells with the learned potential PET-MAD, 64 runs (162 atoms): 2,674 to 4,575 s each on 4 vCPUs (AMD EPYC, Intel Xeon).", "r²SCAN relaxation, 128 runs (162 atoms): 99 to 1,332 s each on 16 vCPUs (AMD EPYC, Intel Xeon).", "HSE06 single point, 4 runs (162 atoms): 365 to 832 s each on 16 vCPUs (AMD EPYC, Intel Xeon)."]}